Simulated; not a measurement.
{"formula": "AgBi3Te5", "space_group": "C2/m", "property": "electric field gradients and quadrupole couplings", "method": {"name": "r²SCAN+rVV10", "program": "dft", "known_error": "In our tests on 74 crystals, 83 quadrupole couplings of various elements lay typically 10% from the measured ones, and within 25% four times in five, though small ones can be far off."}, "notes": ["The gradients are for atoms at rest. Vzz is the tensor's principal value of largest size. A coupling is the size of eQVzz/h, for the isotope's tabulated quadrupole moment Q (Stone, IAEA, INDC(NDS)-0833, 2021, and for Bi arXiv:2503.19488). A site's number counts its element's sites in the structure's order. The gradients are calculated with harder PAW data than usual, which can change the gradients at elements other than Bi by about a tenth.", "Spin–orbit coupling is left out, which can move the gradients at and beside Bi and Te. In our tests it moved some heavy elements' by next to nothing, and Bi's in Bi₂Se₃ by over half.", "The remaining notes are on the crystal's structure and ground state.", "The ground state's band edges weren't searched for again with spin–orbit coupling, so its gap with that may be too wide. The ground state's two gaps alone don't show whether spin–orbit coupling has inverted the bands.", "r²SCAN+rVV10 puts Cu's and Ag's filled d levels too high, so such a compound's gap is typically 0.6 to 1.1 eV too narrow, and can close.", "With spin–orbit coupling a gap in r²SCAN+rVV10 is usually too narrow, unless the bands are inverted, so it needn't be nearer the real one than the gap without."], "values": {"sites": {"Ag1": {"Vzz_1e21_V_per_m2": -6.43, "asymmetry": 0.09}, "Ag2": {"Vzz_1e21_V_per_m2": -10.6, "asymmetry": 0.06}, "Bi1": {"Vzz_1e21_V_per_m2": -6.19, "asymmetry": 0.29, "Vzz_axis": "towards a neighbouring Te", "isotope": "209Bi", "quadrupole_coupling_size_MHz": 63.2, "highest_NQR_line_MHz": 10.5}, "Bi2": {"Vzz_1e21_V_per_m2": 2.24, "asymmetry": 0.54, "Vzz_axis": "along c", "isotope": "209Bi", "quadrupole_coupling_size_MHz": 22.9, "highest_NQR_line_MHz": 3.72}, "Bi3": {"Vzz_1e21_V_per_m2": -22.8, "asymmetry": 0.1, "Vzz_axis": "towards a neighbouring Te", "isotope": "209Bi", "quadrupole_coupling_size_MHz": 232, "highest_NQR_line_MHz": 38.7}, "Te1": {"Vzz_1e21_V_per_m2": 22.3, "asymmetry": 0.24}, "Te2": {"Vzz_1e21_V_per_m2": -10.1, "asymmetry": 0.32}, "Te3": {"Vzz_1e21_V_per_m2": 4.76, "asymmetry": 0.37}, "Te4": {"Vzz_1e21_V_per_m2": 25.9, "asymmetry": 0.02}, "Te5": {"Vzz_1e21_V_per_m2": -18.5, "asymmetry": 0.27}}}, "structure": {"cell": {"a": 14.661, "b": 4.412, "c": 18.42, "beta": 94.15}, "sites": [["Ag", "2a", 0, 0, 0], ["Ag", "2d", 0, 0.5, 0.5], ["Bi", "4i", 0.0295, 0, 0.2862], ["Bi", "4i", 0.2424, 0, 0.6069], ["Bi", "4i", 0.2809, 0, 0.1058], ["Te", "4i", 0.0707, 0, 0.8623], ["Te", "4i", 0.1328, 0, 0.4476], ["Te", "4i", 0.3369, 0, 0.7592], ["Te", "4i", 0.357, 0, 0.9627], ["Te", "4i", 0.4084, 0, 0.3596]], "relaxed_in": "r²SCAN+rVV10", "starting_structure": "a guess, made by putting other elements into another crystal's structure, and relaxing or resizing it with learned potentials"}, "ground_state": {"method": "r²SCAN+rVV10", "program": "dft", "energy_above_hull_meV_per_atom": 25, "magnetic_order": "none"}, "notes_on_the_results": {"notes": ["By Löwdin's projections, Bi1's p orbital along the axis of Vzz holds 0.87 electrons, and the two across it 0.86 each on average; Bi2's p orbital along the axis of Vzz holds 0.86 electrons, and the two across it 0.88 each on average; Bi3's p orbital along the axis of Vzz holds 0.91 electrons, and the two across it 0.86 each on average. These counts move charge from anions to cations, so they compare only between sites with like neighbours, and to about 0.03 electron. In our tests an imbalance of under 0.2 electron followed the gradient poorly."]}, "run_times": {"this_property": ["r²SCAN+rVV10 single point with electric field gradients (18 atoms, 80 k-points, 800 eV cutoff): 57 s on 16 vCPUs (AMD EPYC).", "r²SCAN+rVV10 single point (18 atoms, 80 k-points): 34 s on 16 vCPUs (AMD EPYC).", "Together these used 24 vCPU-minutes."]}}